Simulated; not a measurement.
{"material": "Fm-3m PaN(111) on P2₁/m MoTe₂(001)", "family": "joints between two conductors", "design": {"substrate": "MoTe2 P2_1/m", "film": "PaN", "fit": 1}, "method": "One abrupt interface between two stoichiometric slabs in vacuum, at 0 K, with the film strained to the substrate. Indices are on the axes of each space group's standard setting. Each crystal was relaxed beforehand in r²SCAN+rVV10 in VASP. The learned potential PET-MAD ranked its faces and endings, and with D3 chose the arrangement, and but for magnetic metals and some other magnets set the film's thinning and inner displacements and each slab's far face, which DFT holds as they are. r²SCAN+rVV10 in our DFT code (PAW, 480 eV, dipole correction) relaxed up to 6 Å on each side of the interface, and the same atoms of each slab alone, for up to three pairs of endings. The values are those of the pair with the highest work of separation less the cost of its two cuts, which is the potential's less what the bare slabs gain in DFT.", "check_against_measurements": {"summary": "The works were compared with published values for 30 pairs. The 6 pairs of solid elements, whose values rest on estimated surface energies, were 0.27 J/m² off (root mean square), but the 24 of a metal on a carbide, nitride or boride, mostly measured as liquid drops and then raised by 28% (the median by which the solid metals' calculated surface energies exceed their liquids' measured surface tensions), were 1.3 J/m² too high on average, and their differences hardly beat predicting none (1.15 against 1.26 J/m²). The work functions of 41 faces, nearly all of elements, were 0.31 eV off, and 0.11 eV too low on average. Works between other compounds, and the distance, are unchecked. About a fifth of the library was added after this comparison: most of its magnets, ordered alloys and semimetals, every crystal of over 24 atoms, and those with Pr, Nd or a noble gas.", "properties": {"work of separation": {"bar": "missed, with an error in a change of 1.18 J/m², against a bar of 0.45 and 1.44 for predicting no change", "least_change_taken_as_resolved": "1.45 J/m²"}, "contact potential": {"bar": "missed, with an error in a change of 0.41 eV, against a bar of 0.30 and 0.82 for predicting no change", "least_change_taken_as_resolved": "0.45 eV"}}}, "warnings": ["Nothing tests how far the two crystals would react in time, or whether this interface could be grown. Other faces, endings or oxygen contents can give very different values."], "caution": "Some of these results are doubtful; see the notes after them.", "substrate": {"formula": "MoTe2", "space_group": "P2_1/m", "lattice_lengths_A": [6.331, 3.497, 14.167], "face": "(001)", "cells_in_the_ending": 1, "outer_planes_before_relaxing": "Te, Te at 0.6 Å, Mo₂ at 2.1 Å", "on_the_relaxed_bare_face": "each element's outermost atom lies at a depth of 0.0 Å for Te and 1.9 Å for Mo", "bare_work_function_eV": 4.75}, "film": {"formula": "PaN", "space_group": "Fm-3m", "lattice_lengths_A": [4.935, 4.935, 4.935], "face": "(111)", "cells_in_the_ending": 1, "outer_planes_before_relaxing": "Pa, N at 1.4 Å, Pa at 2.8 Å", "on_the_relaxed_bare_face": "each element's outermost atom lies at a depth of 0.0 Å for Pa and 1.3 Å for N", "note": "The lattice lengths are the unstrained crystal's, and the bare levels the strained film's.", "bare_work_function_eV": 3.32}, "fit": "2 cells of PaN(111) on 1 of MoTe₂(001), with [10-1] along [010], in 22.1 Å² and 32 atoms; the film is strained by +4.7% and +0.2% in the plane and −3.8% along its normal", "values": {"work_of_separation_J_per_m2": 2.32, "shortest_distance_across_A": 3.05, "contact_potential_eV": -1.43}, "standard_errors": {"contact_potential_eV": 0.01}, "definitions": {"work_of_separation_J_per_m2": "The energy to part the interface into two relaxed slabs, with the film still strained.", "shortest_distance_across_A": "The shortest distance between an atom of the substrate and one of the film.", "contact_potential_eV": "The film's work function less the substrate's, on the bare faces that join.", "standard_errors": "Rough allowances for tied endings, a field in a slab, charge in r²SCAN's bands or a semimetal's gap on the k-mesh. They aren't statistical, and leave out the method's own error."}, "search": ["the learned potential PET-MAD, with D3's dispersion, relaxed 64 placings of 4 pairs of endings, and has a work of separation of 2.60 J/m² for this one", "MoTe₂ ends, before relaxing and in one cell of its face, in Te, Te at 0.6 Å, Mo₂ at 2.1 Å", "PaN ends, before relaxing and in one cell of its face, in Pa, N at 1.4 Å, Pa at 2.8 Å"], "other_endings": ["in the same DFT with MoTe₂ ending in another arrangement of the same planes, which ranks 0.01 J/m² behind: contact potential −1.45 eV and work of separation 2.31 J/m², with a bare work function of 4.77 eV for MoTe₂ and Pa–Te nearest across (its joined cell's furthest atom, of Mo, moved 0.43 Å)", "another pair of endings ties with the first, in this ranking or in the potential's alone, so its values could have come first"], "bonding": "shortest distance across 3.05 Å (Pa–Te, the film's atom first); contacts within 1.17 times their covalent radii and 0.7 Å of both atoms' shortest: Pa–Te 27.1 per nm² at 3.05–3.29 Å", "structure": {"cell_A": [[3.497, 0.0, 0.0], [0.0, 6.331, 0.0], [0.0, 0.0, 38.4]], "symbols": "Te Te Mo Mo Te Te Te Te Mo Mo Te Te N Pa N Pa N Pa N Pa N Pa N Pa N Pa N Pa N Pa N Pa", "substrate_atoms": 12, "positions_from_the_learned_potential_A": [[2.62, 3.63, 6.61], [0.87, 0.44, 7.18], [0.88, 4.3, 8.55], [2.62, 2.01, 8.76], [2.62, 5.86, 10.1], [0.87, 2.67, 10.71], [0.88, 0.21, 13.62], [2.62, 3.42, 14.12], [2.62, 5.87, 15.55], [0.88, 1.92, 15.67], [0.88, 4.35, 17.2], [2.63, 1.21, 17.61], [2.63, 5.59, 31.79], [2.63, 1.37, 30.98], [0.88, 0.34, 29.36], [2.63, 5.6, 28.08], [2.62, 1.34, 26.68], [0.87, 0.28, 25.3], [2.62, 5.53, 23.96], [2.63, 1.25, 22.54], [0.87, 0.2, 21.11], [2.63, 5.41, 19.78], [0.88, 2.43, 31.79], [0.88, 4.53, 30.98], [2.62, 3.5, 29.36], [0.88, 2.44, 28.08], [0.87, 4.5, 26.68], [2.62, 3.45, 25.3], [0.87, 2.35, 23.96], [0.88, 4.43, 22.56], [2.62, 3.37, 21.19], [0.88, 2.35, 19.84]], "relaxed_positions_A": [[2.62, 3.63, 6.61], [0.87, 0.44, 7.18], [0.88, 4.3, 8.55], [2.62, 2.01, 8.76], [2.62, 5.86, 10.1], [0.87, 2.67, 10.71], [0.87, 0.17, 13.72], [2.62, 3.4, 14.23], [2.62, 5.84, 15.68], [0.87, 1.9, 15.75], [0.87, 4.34, 17.32], [2.62, 1.21, 17.7], [2.63, 5.55, 31.95], [2.63, 1.33, 31.13], [0.88, 0.29, 29.51], [2.63, 5.56, 28.23], [2.62, 1.29, 26.83], [0.87, 0.24, 25.46], [2.62, 5.5, 24.06], [2.62, 1.25, 22.66], [0.87, 0.16, 21.23], [2.62, 5.41, 19.9], [0.88, 2.38, 31.95], [0.88, 4.49, 31.13], [2.63, 3.46, 29.51], [0.88, 2.4, 28.23], [0.88, 4.46, 26.83], [2.62, 3.4, 25.46], [0.87, 2.32, 24.06], [0.87, 4.42, 22.68], [2.62, 3.36, 21.29], [0.87, 2.34, 19.92]], "largest_force_eV_per_A": 0.024}, "notes_on_the_results": {"warnings": ["MoTe₂ has few states at its Fermi level, which its faces, strain or doping can therefore move, and it's calculated without spin–orbit coupling."]}, "run_times": ["structure search with the learned potential PET-MAD and D3 (32 atoms): 61 s on 16 vCPUs (AMD EPYC).", "r²SCAN+rVV10 relaxation of a slab in our DFT code, 3 runs (20 to 32 atoms): 292 to 924 s each on 16 vCPUs (AMD EPYC, Intel Xeon).", "r²SCAN+rVV10 single point of a slab in our DFT code, 3 runs (20 to 32 atoms): 367 to 962 s each on 16 vCPUs (Intel Xeon).", "r²SCAN+rVV10 relaxation of a slab in our DFT code, 2 runs (12 atoms): 32 to 47 s each on 16 vCPUs (Intel Xeon).", "r²SCAN+rVV10 single point of a slab in our DFT code, 2 runs (12 atoms): 51 s each on 16 vCPUs (Intel Xeon)."]}